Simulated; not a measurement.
{"formula": "LaAg2SnSi", "space_group": "I4mm", "property": "Mössbauer parameters", "of": {"nucleus": "119Sn"}, "method": {"name": "r²SCAN", "program": "dft", "known_error": "In our tests its isomer shifts missed 27 measured ones by 0.12 mm/s on average, and its splittings were typically a quarter off, and too large for tin(II)."}, "notes": ["The parameters are for atoms at rest. Velocities are for the γ ray of 23.87 keV. The splitting has the sign of eQVzz, for the excited level's tabulated quadrupole moment Q of −132 mb (Stone, IAEA, INDC(NDS)-0833, 2021).", "The isomer shift is against CaSnO₃ or SnO₂, from the density at the nucleus by a straight line that is fitted to the measured shifts of 27 sites. How well it ranks similar crystals hasn't been tested.", "Spin–orbit coupling is left out, which can move the gradients at and beside Sn. In our tests it moved some heavy elements' by next to nothing, and Bi's in Bi₂Se₃ by over half."], "structure": {"cell": {"a": 4.429, "c": 11.287}, "sites": [["La", "2a", 0, 0, 0], ["Ag", "4b", 0, 0.5, 0.2303], ["Sn", "2a", 0, 0, 0.3816], ["Si", "2a", 0, 0, 0.611]], "relaxed_in": "r²SCAN", "starting_structure": "a calculated one from the Open Quantum Materials Database"}, "values": {"sites": {"Sn": {"isomer_shift_mm_per_s": 1.75, "quadrupole_splitting_mm_per_s": -0.55, "Vzz_1e21_V_per_m2": 6.6, "asymmetry": 0, "Vzz_axis": "along c (towards a neighbouring Si)"}}}, "ground_state": {"method": "r²SCAN", "program": "dft", "energy_above_hull_meV_per_atom": 22, "magnetic_order": "none"}, "notes_on_the_results": {"notes": ["By Löwdin's projections, Sn's valence shell holds 1.41 s and 3.19 p electrons, of which the p orbital along the axis of Vzz holds 0.95 electrons, and the two across it 1.12 each on average. These counts move charge from anions to cations, so they compare only between sites with like neighbours, and to about 0.03 electron. In our tests an imbalance of under 0.2 electron followed the gradient poorly. In a few test crystals an s electron was worth about +3.6 mm/s of shift, and a p electron −0.4."]}, "run_times": {"this_property": ["r²SCAN single point with electric field gradients (5 atoms, 4,000 k-points): 18 s on 16 vCPUs (AMD EPYC).", "r²SCAN single point with electric field gradients (5 atoms, 1,600 k-points): 28 s on 4 vCPUs (AMD EPYC).", "r²SCAN single point (5 atoms, 864 k-points): 25 s on 4 vCPUs (AMD EPYC).", "Together these used 8.3 vCPU-minutes."]}}